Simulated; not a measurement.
{"formula": "BiCuF6", "space_group": "R-3", "property": "dielectric response", "method": {"name": "r²SCAN finite displacements for the vibrations and the Born charges, by forces and Berry phases, and HSE06 perturbation theory for the electronic permittivity, at 0 K, in its magnetic order and averaged over that order's domains", "program": "dft", "known_error": "In our tests of this method on magnetic insulators in which HSE06 gave a value, most of them with a U, the electronic permittivity was typically 5% from the measured one (12 crystals, whose mean errors reached 10%), and the static one typically 7% (15, many measured at room temperature, whose mean errors reached 21%)."}, "notes": ["Perturbation theory here doesn't take r²SCAN with spin, so the electronic permittivity is HSE06's, on the same structure.", "The indices and the reflectance, at normal incidence, hold well below the gap and above the vibrations, and the polarisability is by Clausius and Mossotti's relation. A single permittivity is a mean over directions, and the single index and the reflectance follow from the mean electronic permittivity. The principal indices are listed lowest first, and the birefringence is their spread.", "Tensors have x along a and y in the plane of a and b, and a Born tensor is that of the atom at its site's listed position, with a row for each direction of the field.", "The listed frequencies are harmonic, at Γ and transverse, with each degenerate set given once. Stability away from Γ wasn't calculated.", "The values leave out spin–orbit coupling.", "The remaining notes are on the crystal's structure and ground state.", "r²SCAN can choose the wrong magnetic order, or give one to a crystal that really has none."], "caution": "Some of these results are doubtful; see the notes after them.", "values": {"static_permittivity": 11.3, "electronic_permittivity": 3.86, "ionic_permittivity": 7.42, "refractive_index": 1.97, "principal_refractive_indices": [1.934, 1.934, 2.027], "birefringence": 0.093, "reflectance_below_the_gap": 0.106, "electronic_polarisability_Å3_per_formula_unit": 13.4, "static_permittivity_tensor": [[10.8, 0, 0], [0, 10.8, 0], [0, 0, 12.3]], "electronic_permittivity_tensor": [[3.74, 0, 0], [0, 3.74, 0], [0, 0, 4.11]], "born_charges_e": [{"site": "Bi", "mean": 4.96, "tensor": [[4.8, -0.52, 0], [0.52, 4.8, 0], [0, 0, 5.27]]}, {"site": "Cu", "mean": 3.14, "tensor": [[2.99, 1.17, 0], [-1.17, 2.99, 0], [0, 0, 3.45]]}, {"site": "F", "mean": -1.35, "tensor": [[-1.63, -0.83, 1.12], [-0.61, -0.97, 0.67], [1.03, 0.77, -1.45]]}], "infrared_active_frequencies_cm-1": [119, 124, 176, 223, 265, 286, 422, 432], "permittivity_that_each_adds": [0.99, 2.02, 0.54, 0.63, 0.3, 0.65, 1.49, 0.8], "other_optical_frequencies_cm-1": [120, 196, 250, 273, 424, 488], "highest_polar_longitudinal_frequency_cm-1": 565}, "structure": {"cell": {"a": 5.244, "c": 14.45}, "sites": [["Bi", "3a", 0, 0, 0], ["Cu", "3b", 0, 0, 0.5], ["F", "18f", 0.0365, 0.3773, 0.2432]], "relaxed_in": "r²SCAN", "starting_structure": "a calculated one, made by putting other elements into a structure from the Materials Project or the Crystallography Open Database and relaxing it with the learned potential PET-OMat"}, "ground_state": {"method": "r²SCAN", "program": "dft", "energy_above_hull_meV_per_atom": 31, "magnetic_order": "antiferromagnetic"}, "notes_on_the_results": {"notes": ["Of the 7.42 that the ions add to the mean permittivity, 2.02 comes from the vibration at 124 cm⁻¹ (kinetic energy 57% F, 32% Bi and 11% Cu), 1.49 from that at 422 cm⁻¹ (61% F and 39% Cu) and 0.99 from that at 119 cm⁻¹ (62% F and 31% Bi). The polar vibrations' mean frequency, weighted by what each adds and taken over inverse squares, is 170 cm⁻¹.", "The lowest optical vibration's kinetic energy is 62% F and 31% Bi, and the highest one's 100% F.", "Where the gap without exact exchange is narrow or closed, as it is here, HSE06's electronic permittivity can be far off.", "The structure's symmetry forbids piezoelectricity.", "A comparison in PBEsol, with a U of 7 eV on Cu, on the crystal relaxed again, gave no result. In PBEsol+U the crystal has no gap, so it screens a steady field completely. That relaxation, and any run in PBEsol with phonons or Berry phases, count in this record's times, but not in its values.", "The remaining notes are on the crystal's structure and ground state.", "In its magnetic order, a distortion strains the crystal by up to 0.3%, which is averaged out in the structure that is given.", "Without a U, the gap in r²SCAN of a compound with moments on an open d shell can be several times too narrow."]}, "run_times": {"this_property": ["r²SCAN finite-difference Γ-point phonons with their ground state (16 atoms, 108 k-points, spin-polarised): 4.5 min on 16 vCPUs (AMD EPYC).", "r²SCAN single point with Berry-phase polarisation, 25 runs (16 atoms, 196 k-points, spin-polarised): 14 to 42 s each on 16 vCPUs (AMD EPYC), summing to 14 min.", "HSE06 single point (16 atoms, 48 k-points, spin-polarised): 49 s on 16 vCPUs (AMD EPYC).", "HSE06 DFPT permittivity and Born charges with their ground state (16 atoms, 48 k-points, further k-points of its own for the field's response, spin-polarised): 6.3 min on 32 vCPUs (AMD EPYC).", "PBEsol+U single point, 3 runs (16 atoms, spin-polarised): from 10 s (24 k-points, light settings) to 18 s (48 k-points) on 4 vCPUs (AMD EPYC), summing to 39 s.", "PBEsol+U single point (16 atoms, 420 k-points, spin-polarised): 29 s on 16 vCPUs (AMD EPYC).", "PBEsol+U relaxation, 3 runs (16 atoms, spin-polarised): from 26 s (168 k-points, 4 steps) to 60 s (90 k-points, 21 steps) on 16 vCPUs (AMD EPYC), summing to 2.2 min.", "PBEsol+U search for the lowest filling of the orbitals (16 atoms, 12 k-points, spin-polarised, light settings): 68 s on 4 vCPUs (AMD EPYC).", "PBEsol+U single point with band energies (16 atoms, 420 k-points, bands at 430 k-points, spin-polarised): 62 s on 16 vCPUs (AMD EPYC).", "Together these used 9.5 vCPU-hours."]}}